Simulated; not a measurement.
{"series": "Responses to fields and strains: ZrO2 with n Ce on cation sites, in a cell of 32 formula units, with the dopants in quasi-random arrangement 2, stress-free", "what_changes": "the number n", "about": "These values are gathered from the members' own records, and the series may have further members that aren't given here. A pair of members is compared in the methods that have both. The methods disagree on it if two put it in opposite orders, each by more than any stated margin, and it's otherwise too close to tell if one is within that margin. Signs are counted likewise. A percentage is null where the mean size is within the margin. Agreement between methods doesn't show that they're right.", "quantities": [{"quantity": "the polar phase's mean static permittivity", "methods_and_checks": ["DFT, for one domain at 0 K, from structures that the learned potential PET-MAD proposed. Each functional has its own relaxations. Against measurements, the static permittivity of stress-free cells in r²SCAN+rVV10 had errors of −31 to +145% (8 values) in HfO2 and its alloys and −11 to +27% (6 values) in ZrO2 and its alloys."], "members": [{"member": "n = 0 (Zr32O64)", "r²SCAN+rVV10": 25.0, "r²SCAN": 25.8, "PBEsol": 26.4, "LDA": 24.5, "HSE06": 24.8}, {"member": "n = 2 (Zr30Ce2O64)", "r²SCAN+rVV10": 26.3, "r²SCAN": 27.1, "PBEsol": 27.7, "LDA": 25.9, "HSE06": 26.0}, {"member": "n = 4 (Zr28Ce4O64)", "r²SCAN+rVV10": 28.0, "r²SCAN": 28.9, "PBEsol": 29.6, "LDA": 27.9, "HSE06": 27.7}], "agreement": {"margin": 0.3, "all methods": {"on_each_member's_sign": {"agree": 3, "disagree": 0}, "on_each_pair's_order": {"agree": 3, "disagree": 0}}, "r²SCAN against r²SCAN+rVV10": {"on_each_member's_sign": {"agree": 3, "disagree": 0}, "on_each_pair's_order": {"agree": 3, "disagree": 0}, "mean_difference": 0.833, "mean_absolute_difference_as_percent_of_the_mean_size": 3.2, "mean_absolute_difference_in_changes_between_members_as_percent_of_their_mean_size": 3.3}, "PBEsol against r²SCAN+rVV10": {"on_each_member's_sign": {"agree": 3, "disagree": 0}, "on_each_pair's_order": {"agree": 3, "disagree": 0}, "mean_difference": 1.47, "mean_absolute_difference_as_percent_of_the_mean_size": 5.5, "mean_absolute_difference_in_changes_between_members_as_percent_of_their_mean_size": 6.7}, "LDA against r²SCAN+rVV10": {"on_each_member's_sign": {"agree": 3, "disagree": 0}, "on_each_pair's_order": {"agree": 3, "disagree": 0}, "mean_difference": -0.333, "mean_absolute_difference_as_percent_of_the_mean_size": 1.3, "mean_absolute_difference_in_changes_between_members_as_percent_of_their_mean_size": 13.3}, "HSE06 against r²SCAN+rVV10": {"on_each_member's_sign": {"agree": 3, "disagree": 0}, "on_each_pair's_order": {"agree": 3, "disagree": 0}, "mean_difference": -0.267, "mean_absolute_difference_as_percent_of_the_mean_size": 1.0, "mean_absolute_difference_in_changes_between_members_as_percent_of_their_mean_size": 3.3}}}, {"quantity": "the polar phase's e33, in C/m²", "methods_and_checks": ["DFT, for one domain at 0 K, from structures that the learned potential PET-MAD proposed. Each functional has its own relaxations. Signs are for an axis along the polarisation, as counted from the fluorite structure. This quantity wasn't checked against measurements in HfO2 or ZrO2."], "members": [{"member": "n = 0 (Zr32O64)", "r²SCAN+rVV10": -1.66, "r²SCAN": -1.48, "PBEsol": -1.56, "LDA": -1.78, "HSE06": -1.41}, {"member": "n = 2 (Zr30Ce2O64)", "r²SCAN+rVV10": -1.76, "r²SCAN": -1.55, "PBEsol": -1.64, "LDA": -1.88, "HSE06": -1.46}, {"member": "n = 4 (Zr28Ce4O64)", "r²SCAN+rVV10": -1.95, "r²SCAN": -1.67, "PBEsol": -1.78, "LDA": -2.08, "HSE06": -1.53}], "agreement": {"margin": 0.015, "all methods": {"on_each_member's_sign": {"agree": 3, "disagree": 0}, "on_each_pair's_order": {"agree": 3, "disagree": 0}}, "r²SCAN against r²SCAN+rVV10": {"on_each_member's_sign": {"agree": 3, "disagree": 0}, "on_each_pair's_order": {"agree": 3, "disagree": 0}, "mean_difference": 0.223, "mean_absolute_difference_as_percent_of_the_mean_size": 12.5, "mean_absolute_difference_in_changes_between_members_as_percent_of_their_mean_size": 34.5}, "PBEsol against r²SCAN+rVV10": {"on_each_member's_sign": {"agree": 3, "disagree": 0}, "on_each_pair's_order": {"agree": 3, "disagree": 0}, "mean_difference": 0.13, "mean_absolute_difference_as_percent_of_the_mean_size": 7.3, "mean_absolute_difference_in_changes_between_members_as_percent_of_their_mean_size": 24.1}, "LDA against r²SCAN+rVV10": {"on_each_member's_sign": {"agree": 3, "disagree": 0}, "on_each_pair's_order": {"agree": 3, "disagree": 0}, "mean_difference": -0.123, "mean_absolute_difference_as_percent_of_the_mean_size": 6.9, "mean_absolute_difference_in_changes_between_members_as_percent_of_their_mean_size": 3.4}, "HSE06 against r²SCAN+rVV10": {"on_each_member's_sign": {"agree": 3, "disagree": 0}, "on_each_pair's_order": {"agree": 3, "disagree": 0}, "mean_difference": 0.323, "mean_absolute_difference_as_percent_of_the_mean_size": 18.1, "mean_absolute_difference_in_changes_between_members_as_percent_of_their_mean_size": 58.6}}}, {"quantity": "the polar phase's d33 with its plane clamped, in pm/V", "methods_and_checks": ["DFT, for one domain at 0 K, from structures that the learned potential PET-MAD proposed. Each functional has its own relaxations. Signs are for an axis along the polarisation, as counted from the fluorite structure. This quantity wasn't checked against measurements in HfO2 or ZrO2."], "members": [{"member": "n = 0 (Zr32O64)", "r²SCAN+rVV10": -4.43, "r²SCAN": -3.9, "PBEsol": -4.29, "LDA": -4.76, "HSE06": -3.56}, {"member": "n = 2 (Zr30Ce2O64)", "r²SCAN+rVV10": -4.8, "r²SCAN": -4.14, "PBEsol": -4.57, "LDA": -5.11, "HSE06": -3.72}, {"member": "n = 4 (Zr28Ce4O64)", "r²SCAN+rVV10": -5.45, "r²SCAN": -4.58, "PBEsol": -5.05, "LDA": -5.73, "HSE06": -3.96}], "agreement": {"margin": 0.05, "all methods": {"on_each_member's_sign": {"agree": 3, "disagree": 0}, "on_each_pair's_order": {"agree": 3, "disagree": 0}}, "r²SCAN against r²SCAN+rVV10": {"on_each_member's_sign": {"agree": 3, "disagree": 0}, "on_each_pair's_order": {"agree": 3, "disagree": 0}, "mean_difference": 0.687, "mean_absolute_difference_as_percent_of_the_mean_size": 14.0, "mean_absolute_difference_in_changes_between_members_as_percent_of_their_mean_size": 33.3}, "PBEsol against r²SCAN+rVV10": {"on_each_member's_sign": {"agree": 3, "disagree": 0}, "on_each_pair's_order": {"agree": 3, "disagree": 0}, "mean_difference": 0.257, "mean_absolute_difference_as_percent_of_the_mean_size": 5.2, "mean_absolute_difference_in_changes_between_members_as_percent_of_their_mean_size": 25.5}, "LDA against r²SCAN+rVV10": {"on_each_member's_sign": {"agree": 3, "disagree": 0}, "on_each_pair's_order": {"agree": 3, "disagree": 0}, "mean_difference": -0.307, "mean_absolute_difference_as_percent_of_the_mean_size": 6.3, "mean_absolute_difference_in_changes_between_members_as_percent_of_their_mean_size": 4.9}, "HSE06 against r²SCAN+rVV10": {"on_each_member's_sign": {"agree": 3, "disagree": 0}, "on_each_pair's_order": {"agree": 3, "disagree": 0}, "mean_difference": 1.15, "mean_absolute_difference_as_percent_of_the_mean_size": 23.4, "mean_absolute_difference_in_changes_between_members_as_percent_of_their_mean_size": 60.8}}}, {"quantity": "the tetragonal phase's mean static permittivity", "methods_and_checks": ["DFT, for one domain at 0 K, from structures that the learned potential PET-MAD proposed. Each functional has its own relaxations. Against measurements, the static permittivity of stress-free cells in r²SCAN+rVV10 had errors of −31 to +145% (8 values) in HfO2 and its alloys and −11 to +27% (6 values) in ZrO2 and its alloys."], "members": [{"member": "n = 0 (Zr32O64)", "r²SCAN+rVV10": 48.7, "r²SCAN": 56.8, "PBEsol": 51.5, "LDA": 40.2, "HSE06": 52.3}, {"member": "n = 2 (Zr30Ce2O64)", "r²SCAN+rVV10": 48.7, "r²SCAN": 57.8, "PBEsol": 51.3, "LDA": 39.9, "HSE06": 53.3}, {"member": "n = 4 (Zr28Ce4O64)", "r²SCAN+rVV10": 47.2, "r²SCAN": 56.8, "PBEsol": 48.7, "LDA": 37.9, "HSE06": 52.9}], "agreement": {"margin": 0.4, "all methods": {"on_each_member's_sign": {"agree": 3, "disagree": 0}, "on_each_pair's_order": {"agree": 0, "disagree": 1, "too_close_to_tell": 2}}, "r²SCAN against r²SCAN+rVV10": {"on_each_member's_sign": {"agree": 3, "disagree": 0}, "on_each_pair's_order": {"agree": 1, "disagree": 0, "too_close_to_tell": 2}, "mean_difference": 8.93, "mean_absolute_difference_as_percent_of_the_mean_size": 18.5, "mean_absolute_difference_in_changes_between_members_as_percent_of_their_mean_size": 100.0}, "PBEsol against r²SCAN+rVV10": {"on_each_member's_sign": {"agree": 3, "disagree": 0}, "on_each_pair's_order": {"agree": 2, "disagree": 0, "too_close_to_tell": 1}, "mean_difference": 2.3, "mean_absolute_difference_as_percent_of_the_mean_size": 4.8, "mean_absolute_difference_in_changes_between_members_as_percent_of_their_mean_size": 86.7}, "LDA against r²SCAN+rVV10": {"on_each_member's_sign": {"agree": 3, "disagree": 0}, "on_each_pair's_order": {"agree": 2, "disagree": 0, "too_close_to_tell": 1}, "mean_difference": -8.87, "mean_absolute_difference_as_percent_of_the_mean_size": 18.4, "mean_absolute_difference_in_changes_between_members_as_percent_of_their_mean_size": 53.3}, "HSE06 against r²SCAN+rVV10": {"on_each_member's_sign": {"agree": 3, "disagree": 0}, "on_each_pair's_order": {"agree": 0, "disagree": 1, "too_close_to_tell": 2}, "mean_difference": 4.63, "mean_absolute_difference_as_percent_of_the_mean_size": 9.6, "mean_absolute_difference_in_changes_between_members_as_percent_of_their_mean_size": 140.0}}}, {"quantity": "the monoclinic phase's mean static permittivity", "methods_and_checks": ["DFT, for one domain at 0 K, from structures that the learned potential PET-MAD proposed. Each functional has its own relaxations. Against measurements, the static permittivity of stress-free cells in r²SCAN+rVV10 had errors of −31 to +145% (8 values) in HfO2 and its alloys and −11 to +27% (6 values) in ZrO2 and its alloys."], "members": [{"member": "n = 0 (Zr32O64)", "r²SCAN+rVV10": 19.8, "r²SCAN": 20.1, "PBEsol": 20.6, "LDA": 19.5, "HSE06": 19.2}, {"member": "n = 2 (Zr30Ce2O64)", "r²SCAN+rVV10": 20.7, "r²SCAN": 21.0, "PBEsol": 21.5, "LDA": 20.3, "HSE06": 20.0}, {"member": "n = 4 (Zr28Ce4O64)", "r²SCAN+rVV10": 21.5, "r²SCAN": 21.8, "PBEsol": 22.3, "LDA": 21.0, "HSE06": 20.9}], "agreement": {"margin": 0.2, "all methods": {"on_each_member's_sign": {"agree": 3, "disagree": 0}, "on_each_pair's_order": {"agree": 3, "disagree": 0}}, "r²SCAN against r²SCAN+rVV10": {"on_each_member's_sign": {"agree": 3, "disagree": 0}, "on_each_pair's_order": {"agree": 3, "disagree": 0}, "mean_difference": 0.3, "mean_absolute_difference_as_percent_of_the_mean_size": 1.5, "mean_absolute_difference_in_changes_between_members_as_percent_of_their_mean_size": 0.0}, "PBEsol against r²SCAN+rVV10": {"on_each_member's_sign": {"agree": 3, "disagree": 0}, "on_each_pair's_order": {"agree": 3, "disagree": 0}, "mean_difference": 0.8, "mean_absolute_difference_as_percent_of_the_mean_size": 3.9, "mean_absolute_difference_in_changes_between_members_as_percent_of_their_mean_size": 0.0}, "LDA against r²SCAN+rVV10": {"on_each_member's_sign": {"agree": 3, "disagree": 0}, "on_each_pair's_order": {"agree": 3, "disagree": 0}, "mean_difference": -0.4, "mean_absolute_difference_as_percent_of_the_mean_size": 1.9, "mean_absolute_difference_in_changes_between_members_as_percent_of_their_mean_size": 11.8}, "HSE06 against r²SCAN+rVV10": {"on_each_member's_sign": {"agree": 3, "disagree": 0}, "on_each_pair's_order": {"agree": 3, "disagree": 0}, "mean_difference": -0.633, "mean_absolute_difference_as_percent_of_the_mean_size": 3.1, "mean_absolute_difference_in_changes_between_members_as_percent_of_their_mean_size": 5.9}}}]}